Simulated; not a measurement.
{"formula": "Ba2InGa2Sb4", "space_group": "C2/m", "property": "Mössbauer parameters", "of": {"nucleus": "121Sb"}, "method": {"name": "r²SCAN+rVV10", "program": "dft", "known_error": "In our tests its isomer shifts missed 16 measured ones by 0.5 mm/s on average, and its quadrupole couplings missed 83 measured ones of various elements, three of them Sb's, by 10% in the median."}, "notes": ["The parameters are for atoms at rest. Velocities are for the γ ray of 37.13 keV. The coupling is eQVzz, for the ground level's tabulated quadrupole moment Q of −543 mb (Stone, IAEA, INDC(NDS)-0833, 2021). A site's number counts its element's sites in the structure's order.", "The isomer shift is against InSb, from the density at the nucleus by a straight line that is fitted to the measured shifts of 16 sites. In our tests that line put InSb itself at +0.47 mm/s, and not at zero. How well it ranks similar crystals hasn't been tested.", "Spin–orbit coupling is left out, which can move the gradients at and beside In and Sb. In our tests it moved some heavy elements' by next to nothing, and Bi's in Bi₂Se₃ by over half."], "values": {"sites": {"Sb1": {"isomer_shift_mm_per_s": 0.21, "quadrupole_coupling_mm_per_s": 8.41, "Vzz_1e21_V_per_m2": -19.2, "asymmetry": 0.59, "Vzz_axis": "at 64° to its shortest bond (to Ga)"}, "Sb2": {"isomer_shift_mm_per_s": -0.93, "quadrupole_coupling_mm_per_s": -9.98, "Vzz_1e21_V_per_m2": 22.8, "asymmetry": 0.34, "Vzz_axis": "along c"}}, "mean_isomer_shift_mm_per_s": -0.36}, "structure": {"cell": {"a": 16.982, "b": 4.987, "c": 7.067, "beta": 112.79}, "sites": [["Ba", "4i", 0.1394, 0, 0.5919], ["In", "2a", 0, 0, 0], ["Ga", "4i", 0.3333, 0, 0.0217], ["Sb", "4i", 0.2002, 0, 0.167], ["Sb", "4i", 0.5, 0, 0.278]], "relaxed_in": "r²SCAN+rVV10", "starting_structure": "a calculated one from the Alexandria database"}, "ground_state": {"method": "r²SCAN+rVV10", "program": "dft", "energy_above_hull_meV_per_atom": 55, "magnetic_order": "none"}, "notes_on_the_results": {"notes": ["By Löwdin's projections, Sb1's valence shell holds 1.49 s and 3.51 p electrons, of which the p orbital along the axis of Vzz holds 1.33 electrons, and the two across it 1.09 each on average; Sb2's valence shell holds 1.58 s and 3.44 p electrons, of which the p orbital along the axis of Vzz holds 1.02 electrons, and the two across it 1.21 each on average. These counts move charge from anions to cations, so they compare only between sites with like neighbours, and to about 0.03 electron. In our tests such counts followed large changes of a gradient, but not always those of about 10%. In a few test crystals an s electron was worth about −19 mm/s of shift, and a p electron +1."]}, "run_times": {"this_property": ["r²SCAN+rVV10 single point with electric field gradients, 2 runs (9 atoms): 29 s (800 k-points) and 43 s (1,536 k-points) on 16 vCPUs (AMD EPYC).", "r²SCAN+rVV10 single point (9 atoms, 320 k-points): 21 s on 16 vCPUs (AMD EPYC).", "Together these used 25 vCPU-minutes."]}}